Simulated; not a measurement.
{"formula": "KGaSnSe4", "space_group": "I222", "property": "relaxed structure and ground state", "method": {"name": "LDA", "program": "dft", "in_general": "The crystal is relaxed with density functional theory in a plane-wave PAW code, using LDA, the local density approximation, with spin. DFT starts from a learned potential's guess (PET-MAD or PET-OMat) where that lies near the starting structure, and from the starting structure too where the guess goes far. A few collinear magnetic orders are tried wherever a moment survives, and the relaxation keeps the starting symmetry unless such an order lowers it. All this is at 0 K, for perfectly ordered crystals, without zero-point energy, spin–orbit coupling, a Hubbard U or long-range dispersion forces.", "caveats": ["Its PAW files were made for PBE, and in tests two programs' LDA formation energies typically differed by 0.01 eV per atom, and by 0.02 in oxides.", "The real crystal is tetragonal, of the TlSe type, with Ga and Sn mixed on one site and half its K sites empty. This is an ordered model of it, in I222."]}, "structure": {"cell": {"a": 6.339, "b": 7.899, "c": 7.904}, "sites": [["K", "2a", 0, 0, 0], ["Ga", "2c", 0, 0, 0.5], ["Sn", "2d", 0, 0.5, 0], ["Se", "8k", 0.2357, 0.1727, 0.6665]], "relaxed_in": "LDA", "starting_structure": "a guess, made by ordering the partly filled sites of an entry of the Crystallography Open Database", "before_relaxation": {"space_group": "I222", "cell": {"a": 6.403, "b": 8.186, "c": 8.186}, "sites": [["K", "2a", 0, 0, 0], ["Ga", "2c", 0, 0, 0.5], ["Sn", "2d", 0, 0.5, 0], ["Se", "8k", 0.235, 0.1625, 0.6625]]}}, "values": {"volume_Å3_per_atom": 28.27, "density_g_per_cm3": 4.56, "formation_energy_eV_per_atom": -0.659, "band_gap_eV": 1.41, "least_direct_gap_eV": 1.41, "magnetic_order": "none"}, "notes_on_the_results": {"notes": ["Relaxed KGaSnSe₄: space group I222, 7 atoms in the primitive cell, 28.27 Å³ per atom, 4.56 g/cm³", "Neighbours: K has 8 Se (4 at 3.32 and 4 at 3.35 Å). Ga has 4 Se at 2.41 Å [GaSe₄ tetrahedron, angles 103 to 114°]. Sn has 4 Se at 2.53 Å [SnSe₄ tetrahedron, angles 97 to 117°]. Se has 1 Ga at 2.41 Å, 1 Sn at 2.53 Å (Ga–Se–Sn 80°) and 2 K at 3.32 and 3.35 Å. The shortest Ga–Sn distance is 3.17 Å, K–Sn 3.95 Å and K–Ga 3.95 Å.", "Formation energy: −0.659 eV per atom, from bcc K (space group Im-3m), α-Ga (space group Cmce), white Sn (space group I4_1/amd; LDA puts this form 18 meV per atom lower than grey Sn) and trigonal Se (space group P3_121).", "Magnetism: no moments survive from a start with parallel spins.", "Band gap (LDA): 1.41 eV, direct, at the zone-boundary point k = (0, 0, 1). Here k is in the reciprocal axes of the conventional cell."]}, "run_times": {"this_calculation": ["The learned potential PET-MAD, first guess at the structure, which DFT may not use (7 atoms): 12 s on 4 vCPUs (AMD EPYC).", "LDA single point, 2 runs (7 atoms): 9 s (192 k-points) and 10 s (45 k-points, spin-polarised) on 4 vCPUs (AMD EPYC).", "LDA relaxation (7 atoms, 45 k-points, 6 steps): 9 s on 4 vCPUs (AMD EPYC).", "LDA single point with band energies, 2 runs (7 atoms, 45 k-points): 7 s (bands at 24 k-points) and 11 s (bands at 51 k-points) on 4 vCPUs (AMD EPYC).", "Together these used 3.9 vCPU-minutes."]}}